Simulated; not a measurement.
{"formula": "ZrCu4", "space_group": "I4/m", "property": "relaxed structure and formation energy", "method": {"name": "r²SCAN", "program": "dft", "known_error": "On alloys and other crystals with few anions or none in our tests, it missed measured formation enthalpies by 0.05 eV per atom and volumes by 1.5% on average. Its competing phases and elements may have used any of our builds. Put on one zero, their energies agreed within 0.13 meV per atom in nine of ten, but about one magnetic run in fifty ended in another state."}, "notes": ["A learned potential took the relaxation's first steps, and DFT finished it. No distortion of lower symmetry was looked for, except any that an order of spins or orbitals brings, so the crystal may be unstable against one.", "The hull is built from a list of measured and predicted phases of these elements, in the same method. Most of those were relaxed by a learned potential and then loosely by DFT, which in a few left the potential's cell as it was.", "In our tests the cohesive energies of 22 transition metals missed by 0.4 eV per atom on average, and a compound carries its elements' errors in proportion.", "The states at the Fermi level are averaged over about 0.1 eV.", "The formation energy is relative to ω-Zr (lower in r²SCAN than its usual form) and fcc Cu."], "structure": {"cell": {"a": 5.791, "c": 4.053}, "sites": [["Zr", "2a", 0, 0, 0], ["Cu", "8h", 0.1955, 0.4253, 0]], "relaxed_in": "r²SCAN", "before_relaxation": {"source": "a calculated one from the Alexandria database", "space_group": "I4/m", "cell": {"a": 5.881, "c": 4.062}, "sites": [["Zr", "2a", 0, 0, 0], ["Cu", "8h", 0.1955, 0.4229, 0]]}}, "values": {"formation_energy_eV_per_atom": -0.092, "energy_above_hull_meV_per_atom": 72, "cohesive_energy_eV_per_atom": 4.35, "band_gap_eV": 0.0, "states_at_fermi_level_per_eV_per_atom": 0.43, "unenhanced_sommerfeld_coefficient_mJ_per_K2_per_mol_of_atoms": 1.0, "density_g_per_cm3": 8.44, "volume_Å3_per_atom": 13.59, "magnetic_order": "none", "dimensions_of_bonding": 3, "is_polar": false, "nearest_neighbours_Å": {"Cu–Cu": 2.42, "Zr–Cu": 2.71}, "neighbours": {"Zr": "12 Cu (4 at 2.71 and 8 at 2.72 Å) [cuboctahedron]", "Cu": "9 Cu at 2.42 to 2.94 Å and 3 Zr (1 at 2.71 and 2 at 2.72 Å) [cuboctahedron]"}, "lowest_mixture_of_other_formulas": [{"formula": "Zr14Cu51", "space_group": "P-6", "share_of_atoms": 0.929, "formation_energy_eV_per_atom": -0.176, "structure_is_from": "the Materials Project"}, {"formula": "Cu", "share_of_atoms": 0.071}], "energy_above_that_mixture_meV_per_atom": 72}, "notes_on_the_results": {"notes": ["Another structure of this formula, one built by analogy with a form of TiCu₄, in space group Pnma, lies 12 meV per atom below the crystal. That structure has a formation energy of −0.104 eV per atom and 13.6 Å³ per atom, and is listed with 20 atoms in its primitive cell. On its own mesh of k-points, that structure's gap is zero in r²SCAN.", "No lower state came from starting with parallel or opposed spins."]}, "run_times": {"relaxation_and_ground_state": ["The learned potential PET-MAD, first guess at the structure, which DFT may not use (5 atoms): 12 s on 4 vCPUs (Intel Xeon).", "r²SCAN single point, 8 runs: from 5 s (5 atoms, 648 k-points, light settings) to 12 s (5 atoms, 1,296 k-points) on 4 vCPUs (Intel Xeon), summing to 64 s.", "r²SCAN single point, 2 runs (10 atoms, 324 k-points, spin-polarised, light settings): 13 to 16 s each on 16 vCPUs (Intel Xeon).", "r²SCAN relaxation (5 atoms, 640 k-points, 6 steps): 17 s on 4 vCPUs (Intel Xeon).", "r²SCAN single point with band energies (5 atoms, 640 k-points, bands at 414 k-points): 16 s on 4 vCPUs (Intel Xeon).", "Together these used 15 vCPU-minutes."]}}